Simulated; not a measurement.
{"formula": "NH4N2SO2F5", "space_group": "P2_1/m", "property": "spin–orbit splittings at the band edges", "method": {"name": "r²SCAN with spin–orbit coupling", "program": "dft", "known_error": "In our tests on 11 semiconductors with no atom heavier than tellurium, r²SCAN's split-off energies were typically 5% under the measured ones (in Carrier and Wei, arXiv:cond-mat/0403409), while its gaps are usually too narrow, and its spin splittings have had only one test against measurement (Sakano et al., arXiv:1205.3005)."}, "notes": ["The bands, and so the gap, were made self-consistent with spin–orbit coupling, with no atom moved.", "The crystal has an inversion, which with time reversal keeps every level twofold, so no band's spins are split.", "Coordinates of k are in the reciprocal axes of the conventional cell.", "The remaining notes are on the crystal's structure and ground state.", "In a crystal of molecules, the gap in r²SCAN+rVV10 was typically 35 to 45% narrower than by G₀W₀ in our tests."], "values": {"r²SCAN_gap_without_the_coupling_eV": 4.3, "r²SCAN_gap_with_the_coupling_eV": 4.3, "valence_top_at": "near k = (0.5, 0.33, −0.33)", "conduction_bottom_at": "near k = (0, 0.37, 0)", "valence_spin_splitting_meV": 0, "valence_spin_splitting_coefficient_α_eV_Å": 0, "conduction_spin_splitting_meV": 0, "conduction_spin_splitting_coefficient_α_eV_Å": 0}, "structure": {"cell": {"a": 5.141, "b": 5.399, "c": 10.792, "beta": 100.79}, "sites": [["N", "2e", 0.0055, 0.25, 0.4075], ["N", "2e", 0.5316, 0.25, 0.6458], ["N", "2e", 0.7891, 0.25, 0.3208], ["H", "2e", 0.3368, 0.25, 0.5998], ["H", "2e", 0.6552, 0.25, 0.5806], ["H", "4f", 0.4333, 0.5942, 0.3003], ["S", "2e", 0.8184, 0.25, 0.1656], ["O", "2e", 0.2364, 0.25, 0.3885], ["O", "2e", 0.9659, 0.25, 0.5198], ["F", "2e", 0.8198, 0.25, 0.0186], ["F", "4f", 0.0391, 0.0366, 0.1791], ["F", "4f", 0.4078, 0.5417, 0.8608]], "relaxed_in": "r²SCAN+rVV10", "starting_structure": "a measured one from the Crystallography Open Database"}, "ground_state": {"method": "r²SCAN+rVV10", "program": "dft", "energy_above_hull_meV_per_atom": 381, "magnetic_order": "none"}, "notes_on_the_results": {"notes": ["Without the coupling, neither edge is a threefold level that lies clear of the other bands, so no split-off energy is given.", "The remaining notes are on the crystal's structure and ground state.", "Its volume ends 6% smaller than in the measured structure from which it began. The calculation leaves out thermal and zero-point expansion."]}, "run_times": {"this_property": ["r²SCAN single point (30 atoms, 36 k-points): 8 s on 4 vCPUs (AMD EPYC).", "r²SCAN single point (30 atoms, 144 k-points): 9 s on 16 vCPUs (AMD EPYC).", "r²SCAN single point with band energies, 2 runs (30 atoms, 36 k-points): 7 s (bands at 18 k-points) and 12 s (bands at 95 k-points) on 16 vCPUs (AMD EPYC).", "r²SCAN+SOC single point with band energies (30 atoms, 36 k-points, with a search for the band edges over many further k-points): 14 s on 16 vCPUs (AMD EPYC).", "Together these used 12 vCPU-minutes."]}}